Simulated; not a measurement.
{"material": "amorphous Sb₂₉Se₇₁", "family": "infrared chalcogenide glasses", "design": {"base": "Se", "second": "Sb", "second_percent": 29, "third": null, "third_percent": 0, "fourth": null, "fourth_percent": 0}, "nominal_atomic_percent": {"Sb": 29.0, "Se": 71.0}, "method": "One cell of this glass. A learned potential (a NEP) made a melt of about 100 atoms at 1400 K. The DFT code then cooled it on r²SCAN+rVV10's own forces, from 1200 to 300 K at 14 K/ps under 0.3 GPa, at Γ, with large-core PAW datasets, a cutoff of 300 eV, a smearing of 0.15 eV, steps of 10 fs and a loose convergence of the electrons. It then relaxed the atoms and the volume at 0 K, with its usual datasets. One cell's values scatter about the glass's. The load was chosen to bring six trial glasses near their measured densities when a learned potential cooled them. So fast a quench leaves more disorder than a real glass has, and the composition may really crystallise or unmix. The DFT code calculated the cells in r²SCAN+rVV10 at Γ, without spin. A cell counts as relaxed if no force is over 0.15 eV/Å. A learned potential proposes how the ions follow a strain or a field, and directions in which it slides are pinned. That can leave one cell's modulus a fifth too high. The moduli are Voigt's averages, an upper bound. Neighbours are counted within 0.4 Å of the sum of their covalent radii but not across four-membered rings, and their means are over the atoms. The mean bond length averages each kind of bond's median. The formation energy is from the elements' crystals, in the same build and at the same cutoff but on their own k-meshes, with no correction. The electrons' responses are plain r²SCAN's. ε∞ and the Born charges are by perturbation theory, on a shifted 2×2×2 mesh. The spectrum is the DFT code's, of independent electrons on a 2×2×2 mesh, with the empty bands raised by HSE06's shift. Tauc's line is fitted where α is 100,000 to 400,000 per cm. The index is at 1550 nm, from that spectrum alone. The index leaves out the defects' absorption, below the Tauc gap or under 0.25 eV in r²SCAN. From that cut up to the foot of the range of Tauc's fit, or to 0.2 eV above the cut if that is higher, ε₂ is capped by a curve of Tauc's form, (1 − cut/E)², which is scaled to meet the spectrum there, so that ε₂ falls to zero with no step. That shape is a choice. The cut, and the share of ε₂ that the cap keeps, are the whole glass's. A nearly gapless cell's index can be a fifth from the others'. In plain r²SCAN this cell's gap is 1.31 eV at Γ, but 1.18 eV on the spectrum's mesh, so a gap at Γ overstates its band gap.", "check_against_measurements": "None of these values has been checked against measurements.", "atoms_in_the_cell": {"Sb": 30, "Se": 73}, "density_g_per_cm3": 4.863, "youngs_modulus_gpa": null, "mean_coordination": 2.35, "mean_bond_length_angstrom": 2.565, "formation_energy_ev_per_atom": -0.107, "static_dielectric_constant": 17.27, "refractive_index": 2.997, "tauc_gap_ev": null, "bulk_modulus_gpa": null, "shear_modulus_gpa": null, "electronic_dielectric_constant": 9.08, "hse06_gap_between_levels_at_gamma_ev": 1.771, "failures": [], "structure_relaxed_by_dft": {"cubic_cell_side_angstrom": 14.76, "positions_angstrom": {"Sb": [[10.102, 4.682, 6.783], [8.755, 9.745, 8.385], [12.368, 11.373, 10.638], [1.669, 13.234, 11.58], [9.233, 10.767, 0.9], [8.267, 12.954, 11.386], [6.702, 6.555, 8.559], [7.696, 9.451, 4.024], [1.052, 14.69, 4.383], [8.021, 8.448, 11.882], [10.68, 7.19, 1.33], [12.869, 6.382, 4.371], [4.21, 14.15, 14.121], [3.329, 3.297, 0.89], [13.708, 3.16, 14.601], [10.412, 2.781, 2.485], [3.051, 1.715, 8.842], [6.268, 5.839, 0.132], [9.703, 2.277, 11.324], [2.999, 7.059, 2.071], [1.886, 5.046, 5.936], [6.602, 1.308, 2.516], [4.785, 9.357, 6.113], [6.78, 1.893, 6.379], [0.624, 7.903, 9.424], [13.941, 12.0, 1.655], [12.4, 2.147, 8.273], [13.302, 14.215, 13.332], [2.053, 3.55, 11.917], [2.925, 11.385, 1.812]], "Se": [[12.8, 8.218, 12.558], [3.01, 11.241, 6.188], [3.611, 14.738, 4.949], [0.784, 2.457, 9.936], [10.689, 0.513, 1.234], [7.893, 8.592, 1.12], [11.861, 11.188, 13.187], [1.54, 5.139, 1.05], [13.051, 0.885, 1.545], [4.452, 4.021, 8.532], [13.212, 6.298, 1.843], [13.839, 3.989, 5.164], [4.068, 12.496, 4.453], [8.422, 0.983, 8.135], [7.62, 10.897, 12.8], [7.909, 3.479, 2.111], [10.376, 5.67, 4.327], [4.841, 4.101, 13.637], [7.826, 14.508, 0.799], [5.172, 8.085, 13.95], [0.926, 10.715, 11.398], [12.261, 7.656, 7.724], [3.192, 7.813, 9.105], [13.394, 13.76, 10.7], [10.105, 8.519, 10.349], [10.844, 7.244, 13.445], [6.434, 8.978, 9.795], [11.065, 9.673, 4.944], [11.39, 9.614, 2.021], [6.567, 0.583, 13.754], [10.965, 4.142, 0.265], [4.488, 4.936, 6.338], [14.063, 4.853, 12.303], [10.728, 2.159, 6.288], [14.562, 11.016, 3.97], [8.458, 5.685, 10.315], [1.919, 7.182, 4.439], [0.191, 9.697, 0.823], [0.589, 13.604, 7.718], [13.483, 4.413, 7.482], [7.605, 4.36, 6.137], [14.547, 6.905, 13.378], [0.597, 10.444, 9.029], [14.511, 7.798, 6.965], [1.345, 13.453, 1.372], [11.206, 3.838, 9.906], [1.007, 2.222, 3.138], [3.755, 6.293, 10.849], [4.103, 1.883, 11.197], [12.798, 1.851, 12.55], [3.196, 7.463, 12.835], [8.206, 11.792, 3.075], [11.481, 9.849, 7.397], [6.57, 12.721, 9.412], [2.004, 10.417, 14.266], [10.89, 13.311, 13.606], [6.862, 10.896, 6.208], [0.433, 1.017, 6.762], [7.424, 3.613, 10.931], [2.825, 3.177, 4.39], [5.11, 9.243, 3.524], [1.517, 1.97, 14.01], [11.088, 11.994, 4.651], [5.054, 5.494, 2.449], [8.47, 7.51, 6.935], [8.014, 0.525, 4.518], [4.106, 12.45, 12.19], [9.194, 3.745, 13.418], [5.151, 12.548, 1.157], [6.504, 0.317, 9.44], [2.519, 13.391, 9.095], [10.137, 12.354, 9.656], [13.311, 12.468, 5.344]]}}, "notes_on_the_results": {"why_null": "Values of tauc_gap_ev that aren't known to be sound are left out. Values of youngs_modulus_gpa, bulk_modulus_gpa and shear_modulus_gpa that aren't known to be sound are left out."}, "run_times": ["melt and quench on a learned NEP in LAMMPS, and an anneal on PET-MAD-S 1.6, of which only 4 hot melts are used here, 6 runs (97 to 103 atoms): 684 to 1,301 s each on 4 vCPUs (AMD EPYC, Intel Xeon).", "r²SCAN+rVV10 dynamics in the DFT code, for one of a quench's four stages, 16 runs (97 to 103 atoms): 2,446 to 9,288 s each on 16 vCPUs (AMD EPYC, Intel Xeon).", "r²SCAN+rVV10 relaxation, 4 runs (97 to 103 atoms): 114 to 489 s each on 8 vCPUs (Intel Xeon).", "r²SCAN+rVV10 elastic constants in the DFT code, with the ions' moves proposed by the learned potential PET-MAD-S 1.6, 4 runs (97 to 103 atoms): 211 to 526 s each on 16 vCPUs (AMD EPYC, Intel Xeon).", "r²SCAN optical spectrum and HSE06 levels in the DFT code, 4 runs (97 to 103 atoms): 168 to 490 s each on 16 vCPUs (Intel Xeon).", "r²SCAN response to a field in the DFT code, 4 runs (97 to 103 atoms): 324 to 826 s each on 16 vCPUs (AMD EPYC, Intel Xeon).", "r²SCAN+rVV10 force constants in the DFT code, along moves proposed by the learned potential PET-MAD-S 1.6, 4 runs (97 to 103 atoms): 162 to 596 s each on 16 vCPUs (AMD EPYC, Intel Xeon)."]}